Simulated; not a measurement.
{"formula": "In3AsSe2S", "space_group": "Pmn2_1", "property": "surface energy and band edges", "of": {"face": "(0 1 0)", "termination": "InAs, with InS at 2.16 Å beneath it as cut"}, "method": {"name": "r²SCAN+rVV10 on a slab, with HSE06 for the band edges that are marked so", "program": "dft", "known_error": "In our tests on ten faces, ionisation energies were on average 0.4 eV off in HSE06 and 0.8 in r²SCAN, and up to 1.1 and 1.7 too low (MgO), and seven faces' affinities 0.3 and 0.4 eV off on average, and up to 0.9 and 1.2; the surface energy is untested."}, "notes": ["The cut breaks 8.3 In–As (2.61 Å) bonds per nm², for the two new faces together.", "The slab is bare and stoichiometric. A learned potential (PET-OMat) chose its cut and starting positions, from which r²SCAN+rVV10 relaxed it, with its middle held. A reconstruction may have been missed."], "caution": "The crystal's structure or ground state is in some doubt; see the notes after the results.", "structure": {"cell": {"a": 4.116, "b": 16.499, "c": 5.856}, "sites": [["In", "2a", 0, 0.0679, 0], ["In", "2a", 0, 0.5658, 0.0231], ["In", "2a", 0, 0.8007, 0.0222], ["As", "2a", 0, 0.9323, 0.7688], ["Se", "2a", 0, 0.4264, 0.8072], ["Se", "2a", 0, 0.6832, 0.7476], ["S", "2a", 0, 0.1975, 0.7792]], "relaxed_in": "r²SCAN+rVV10", "starting_structure": "a calculated one, made by putting other elements into a structure from the Materials Project or the Crystallography Open Database and relaxing it with the learned potential PET-OMat", "slab": {"atoms": 28, "thickness_A": 33.0, "surface_cell": {"a": 4.12, "b": 5.86, "gamma": 90.0}}}, "values": {"surface_energy_J_per_m2": 0.67, "ionisation_energy_eV": 4.83, "electron_affinity_eV": 4.33, "ionisation_energy_hse06_eV": 5.11, "electron_affinity_hse06_eV": 4.11, "gap_at_face_eV": 0.5, "tensile_surface_stress_averaged_over_directions_N_per_m": 0.1, "outer_atoms_move_out_from_slab_middle_A": {"As": 0.22, "In": -0.69}}, "ground_state": {"method": "r²SCAN+rVV10", "program": "dft", "energy_above_hull_meV_per_atom": 36, "magnetic_order": "none"}, "notes_on_the_results": {"notes": ["Another cut of this face gives 0.63 J/m².", "The remaining notes are on the crystal's structure and ground state.", "In r²SCAN+rVV10, a gap as narrow as this crystal's is often half the real one, or less."]}, "run_times": {"this_property": ["The learned potential PET-OMat, first guess at the structure, which DFT may not use (14 atoms): 17 s on 4 vCPUs (Intel Xeon).", "The learned potential PET-OMat, screening and relaxations of candidate slabs, 3 runs (at most 128 atoms): from 77 s (1 face) to 5.5 min (14 faces) on 16 vCPUs, summing to 8.5 min.", "r²SCAN+rVV10 relaxation in a fixed cell (42 atoms, 8 k-points, cell with vacuum, 6 steps): 6 s on one H100 GPU.", "r²SCAN+rVV10 relaxation in a fixed cell, 7 runs (cell with vacuum): from 10 s (14 atoms, 24 k-points, 6 steps) to 5.2 min (70 atoms, 8 k-points, 9 steps) on 16 vCPUs, summing to 12 min.", "r²SCAN+rVV10 single point (42 atoms, 10 k-points, cell with vacuum): 4 s on one H100 GPU.", "r²SCAN+rVV10 single point, 7 runs (14 atoms): from 28 s (12 k-points, cell with vacuum) to 65 s (90 k-points) on 4 vCPUs (Intel Xeon), summing to 4.7 min.", "r²SCAN+rVV10 single point, 6 runs (cell with vacuum): from 15 s (42 atoms, 3 k-points) to 91 s (70 atoms, 10 k-points) on 16 vCPUs, summing to 4.9 min.", "r²SCAN+rVV10 single point with band energies, 4 runs (cell with vacuum): from 30 s (28 atoms, 35 k-points, bands at 33 k-points) to 6.4 min (70 atoms, 10 k-points, bands at 18 k-points) on 16 vCPUs, summing to 12 min.", "r²SCAN+rVV10 single point with band energies, 2 runs (14 atoms, bands at 1 k-point): 23 s (50 k-points) and 38 s (64 k-points) on 4 vCPUs (Intel Xeon).", "HSE06 single point with band energies (14 atoms, 50 k-points, bands at 1 k-point): 18 s on 32 vCPUs (AMD EPYC).", "HSE06 single point, 3 runs (cell with vacuum): from 18 s (14 atoms, 12 k-points) to 2.7 min (42 atoms, 3 k-points) on 16 vCPUs, summing to 3.8 min.", "Together these used 12 vCPU-hours and 10 s of an H100.", "These runs were for 4 cuts of its faces together."]}}